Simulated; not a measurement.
{"formula": "AuSbCl6", "space_group": "P-1", "property": "orbital make-up of the electronic states", "method": {"name": "r²SCAN+rVV10, with Löwdin's projections of the states", "program": "our DFT code", "known_error": "In our tests on 61 crystals, our DFT code and VASP agreed within 0.05 eV on a centre and 1 point on a share nine times in ten, but another choice of orbitals often changes a share by 10 to 60% of itself, and typically moves a centre by 0.1 eV, or by 0.3 for an early metal's d and 0.7 for a metal's p."}, "notes": ["Our DFT code projects the states on free atoms' orbitals, made orthogonal by Löwdin's method, and our own script averages over energy, so counts and shares are approximate.", "A shell's centre is the mean energy of the middle 80% of its filled states, over all its element's atoms, and its marks are the means around their 10% and 90% points. Its count includes its share of the bonds, so a formally empty shell has one too.", "Energies are from the valence-band top, and states are counted down to −12 eV, or −17 for Sb 5s, Sb 5p and Cl 3p. A shell may have gaps between its marks, so its centre is a mean and needn't be a level. Weight in a distant band can pull a mark far out, and the centre too.", "The shares of the highest filled and the lowest empty state are means over any states that are degenerate with them. Those within 0.3 eV can differ, since a flatter band nearby can outweigh that state.", "The rest of the states lies in shells that aren't named, such as most elements' outer s, or in no orbital, as between the atoms. Most metals' empty p shells aren't projected on, so their neighbours' counts and shares take in part of that weight.", "These states are calculated without spin–orbit coupling, which would split Au 5d and Sb 5p.", "The remaining notes are on the crystal's structure and ground state.", "In our tests on compounds of Rh, Ir, Pd, Pt or Au with oxygen or a halogen, the gap in r²SCAN+rVV10 was typically 30 to 50% narrower than HSE06's, which may itself be too wide."], "structure": {"cell": {"a": 6.38, "b": 6.746, "c": 6.187, "alpha": 69.42, "beta": 60.84, "gamma": 71.93}, "sites": [["Au", "1a", 0, 0, 0], ["Sb", "1e", 0.5, 0.5, 0], ["Cl", "2i", 0.1328, 0.7215, 0.2754], ["Cl", "2i", 0.2499, 0.2752, 0.0481], ["Cl", "2i", 0.4615, 0.7235, 0.6233]], "relaxed_in": "r²SCAN+rVV10", "starting_structure": "a calculated one from the Alexandria database"}, "values": {"filled_shells": {"Au 5d": {"electrons_per_atom": 9.6, "centre_eV": -1.96, "lower_mark_eV": -4.3, "upper_mark_eV": -0.6}, "Sb 5s": {"electrons_per_atom": 1.3, "centre_eV": -10.77, "lower_mark_eV": -16.4, "upper_mark_eV": -7.1}, "Sb 5p": {"electrons_per_atom": 2.2, "centre_eV": null, "lower_mark_eV": null, "upper_mark_eV": -3.7}, "Cl 3p": {"electrons_per_atom": 5.3, "centre_eV": -2.62, "lower_mark_eV": -5.3, "upper_mark_eV": -1.0}}, "shares_within_0.3_eV_of_the_valence_band_top_percent": {"Cl 3p": 45, "Au 5d": 37, "Sb 5s": 1, "Sb 5p": 1, "the rest": 16}, "shares_within_0.3_eV_of_the_conduction_band_bottom_percent": {"Cl 3p": 61, "Sb 5s": 31, "Au 5d": 4, "the rest": 4}, "shares_of_the_highest_filled_state_percent": {"Cl 3p": 48, "Au 5d": 35, "Sb 5s": 2, "the rest": 15}, "shares_of_the_lowest_empty_state_percent": {"Cl 3p": 62, "Sb 5s": 33, "the rest": 5}}, "ground_state": {"method": "r²SCAN+rVV10", "program": "our DFT code", "energy_above_hull_meV_per_atom": 40, "magnetic_order": "none"}, "notes_on_the_results": {"notes": ["Part of Sb 5p lies far down, among the s bands, which pull its lower mark down to −15.3 eV, and can pull its centre too, which comes out at −7.81 eV, so neither is given as a value."]}, "run_times": {"this_property": ["Our DFT code, r²SCAN+rVV10 single point with density of states (8 atoms, 100 k-points, 990-point k-mesh for the density of states): 20 s on 16 vCPUs (AMD EPYC)."]}}